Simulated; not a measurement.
{"formula": "La5InSn3", "space_group": "P6_3/mcm", "property": "relaxed structure and formation energy", "method": {"name": "r²SCAN", "program": "dft", "known_error": "On alloys and other crystals with few anions or none in our tests, it missed measured formation enthalpies by 0.05 eV per atom and volumes by 1.5% on average. Its competing phases and elements may have used any of our builds. Put on one zero, their energies agreed within 0.13 meV per atom in nine of ten, but about one magnetic run in fifty ended in another state."}, "notes": ["A learned potential took the relaxation's first steps, and DFT finished it. No distortion of lower symmetry was looked for, except any that an order of spins or orbitals brings, so the crystal may be unstable against one.", "The values with spin–orbit coupling rest on a further run, with no atom moved and the spins started along c. All the others leave it out.", "The hull is built from a list of measured and predicted phases of these elements, in the same method. Most of those were relaxed by a learned potential and then loosely by DFT, which in a few left the potential's cell as it was.", "The states at the Fermi level are averaged over about 0.1 eV.", "A label such as La1 counts that element's sites, in the structure's order.", "The formation energy is relative to double hcp La, tetragonal In and grey Sn.", "Our list of phases has no other structure of this formula, so none was compared.", "r²SCAN puts grey tin, the reference for Sn, about 0.1 eV per atom too far below white tin, the metal (against the real difference in Mehl et al., arXiv:2010.07168). So a metal's formation energy can be about 0.1 eV too high for each Sn atom, as our fit to measured intermetallics also finds, with a wide scatter. That changes its energy above the hull only where elemental Sn is a competing phase.", "r²SCAN can give a metal moments that are too large, or that the real one lacks, and can choose the wrong order."], "structure": {"cell": {"a": 9.848, "c": 6.896}, "sites": [["La", "4d", "1/3", "2/3", 0], ["La", "6g", 0.2834, 0, 0.25], ["In", "2b", 0, 0, 0], ["Sn", "6g", 0.6287, 0, 0.25]], "relaxed_in": "r²SCAN", "before_relaxation": {"source": "a calculated one from the Alexandria database", "space_group": "P6_3/mcm", "cell": {"a": 9.843, "c": 6.835}, "sites": [["La", "4d", "1/3", "2/3", 0], ["La", "6g", 0.2853, 0, 0.25], ["In", "2b", 0, 0, 0], ["Sn", "6g", 0.6293, 0, 0.25]]}}, "values": {"formation_energy_eV_per_atom": -0.793, "energy_above_hull_meV_per_atom": 77, "cohesive_energy_eV_per_atom": 4.33, "band_gap_eV": 0.0, "states_at_fermi_level_per_eV_per_atom": 0.79, "unenhanced_sommerfeld_coefficient_mJ_per_K2_per_mol_of_atoms": 1.85, "density_g_per_cm3": 6.68, "volume_Å3_per_atom": 32.18, "magnetic_order": "ferromagnetic", "kind_of_order_is_decided_in_this_method": true, "net_moment_μB_per_formula_unit": 2.88, "formation_energy_with_spin_orbit_eV_per_atom": -0.797, "band_gap_with_spin_orbit_eV": 0.0, "states_at_fermi_level_with_spin_orbit_per_eV_per_atom": 0.78, "dimensions_of_bonding": 3, "is_polar": false, "nearest_neighbours_Å": {"La–In": 3.28, "La–Sn": 3.31, "La–La": 3.45}, "neighbours": {"La1": "8 La (2 at 3.45 and 6 at 3.95 Å) and 6 Sn at 3.56 Å", "La2": "2 In at 3.28 Å, 5 Sn (2 at 3.31, 1 at 3.40 and 2 at 3.56 Å) and 4 La at 3.95 Å", "In": "6 La at 3.28 Å and 2 In at 3.45 Å", "Sn": "9 La (2 at 3.31, 1 at 3.40 and 6 at 3.56 Å)"}, "lowest_mixture_of_other_formulas": [{"formula": "La4Sn3", "space_group": "I-43d", "share_of_atoms": 0.778, "formation_energy_eV_per_atom": -0.931, "structure_is_by_analogy": true}, {"formula": "LaIn", "space_group": "I4/mmm", "share_of_atoms": 0.222, "formation_energy_eV_per_atom": -0.66, "structure_is_from": "our own calculations"}], "energy_above_that_mixture_meV_per_atom": 77}, "run_times": {"relaxation_and_ground_state": ["The learned potential PET-MAD, first guess at the structure, which DFT may not use (18 atoms): 9 s on 4 vCPUs (Intel Xeon).", "r²SCAN single point, 3 runs (18 atoms): from 36 s (80 k-points, light settings) to 85 s (36 k-points, spin-polarised) on 4 vCPUs (Intel Xeon), summing to 3.0 min.", "r²SCAN single point, 15 runs (spin-polarised): from 15 s (18 atoms, 80 k-points, light settings) to 2.4 min (36 atoms, 36 k-points, light settings) on 16 vCPUs, summing to 12 min.", "r²SCAN relaxation, 2 runs (spin-polarised): 80 s (18 atoms, 96 k-points, 5 steps) and 2.3 min (36 atoms, 126 k-points, 6 steps) on 16 vCPUs.", "r²SCAN single point (18 atoms, 80 k-points, spin-polarised, light settings): 1.7 min on 16 vCPUs (Intel Xeon).", "r²SCAN single point with band energies (18 atoms, 252 k-points, bands at 68 k-points, spin-polarised): 4.3 min on 16 vCPUs (Intel Xeon).", "r²SCAN single point with density of states (18 atoms, 45 k-points, 360-point k-mesh for the density of states, spin-polarised): 17 s on 16 vCPUs (AMD EPYC).", "r²SCAN+SOC single point with density of states (18 atoms, 45 k-points, 360-point k-mesh for the density of states): 2.9 min on 16 vCPUs (Intel Xeon).", "Together these used 6.9 vCPU-hours."]}}